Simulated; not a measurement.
{"formula": "Rb2NaCeF6", "space_group": "I4/m", "property": "electric field gradients and quadrupole couplings", "method": {"name": "r²SCAN+U (U = 1 eV on Ce)", "program": "dft", "known_error": "In our tests on 74 crystals, none a known magnet or with a U, 83 quadrupole couplings lay typically 10% from the measured ones, but small ones can be far off, and in four salts with nearly degenerate d orbitals Fe's Mössbauer splittings were mostly 1.6 to 3 times too large."}, "notes": ["The gradients are for atoms at rest. Vzz is the tensor's principal value of largest size. A coupling is the size of eQVzz/h, for the isotope's tabulated quadrupole moment Q (Stone, IAEA, INDC(NDS)-0833, 2021). A site's number counts its element's sites in the structure's order.", "Spin–orbit coupling is left out, which can move the gradients at and beside Ce. In our tests it moved some heavy elements' by next to nothing, and Bi's in Bi₂Se₃ by over half.", "The gradients are those of the magnetic state, whose order, uneven filling of the orbitals or slight distortion can give a site a gradient or an asymmetry that the structure's symmetry forbids. Where it makes a site's atoms differ, the largest is given. An NQR line leaves out the hyperfine field of that order, which would split it.", "The remaining notes are on the crystal's structure and ground state.", "In our tests on UO₂, CeO₂ and CeF₃, the gap in r²SCAN+U was about 1 to 3 eV too narrow (against the measured gaps in Chen and Kaltsoyannis, J. Phys. Chem. C 126, 11426, 2022; Lukens et al., Chemical Science, 2023; and Itoh et al., Journal of Luminescence, 2009).", "r²SCAN+U can choose the wrong magnetic order, or give one to a crystal that really has none."], "caution": "The crystal's structure or ground state is in some doubt; see the notes after the results.", "values": {"sites": {"Rb": {"Vzz_1e21_V_per_m2": -3.7, "asymmetry": 0.0, "isotope": "87Rb", "quadrupole_coupling_size_MHz": 12.0, "highest_NQR_line_MHz": 5.98}, "Na": {"Vzz_1e21_V_per_m2": 0.118, "asymmetry": 0.0, "Vzz_axis": "along c (towards a neighbouring F)", "isotope": "23Na", "quadrupole_coupling_size_MHz": 0.296, "highest_NQR_line_MHz": 0.148}, "Ce": {"Vzz_1e21_V_per_m2": null}, "F1": {"Vzz_1e21_V_per_m2": -0.3, "asymmetry": 0.0}, "F2": {"Vzz_1e21_V_per_m2": -0.3, "asymmetry": 0.61}}}, "structure": {"cell": {"a": 6.321, "c": 9.183}, "sites": [["Rb", "4d", 0, 0.5, 0.25], ["Na", "2a", 0, 0, 0], ["Ce", "2b", 0, 0, 0.5], ["F", "4e", 0, 0, 0.2503], ["F", "8h", 0.1957, 0.3039, 0]], "relaxed_in": "r²SCAN+U (U = 1 eV on Ce)", "starting_structure": "a guess, made by putting other elements into another crystal's structure, and relaxing or resizing it with learned potentials"}, "ground_state": {"method": "r²SCAN+U", "program": "dft", "energy_above_hull_meV_per_atom": 33, "magnetic_order": "ferromagnetic", "kind_of_order_is_decided_in_this_method": false}, "notes_on_the_results": {"notes": ["In 10²¹ V/m², Vzz comes out as +0.9 (asymmetry 0.00) at Ce. That isn't given as a value, since the f shell may be partly filled, and this calculation can't be relied on for which of its orbitals are filled.", "The remaining notes are on the crystal's structure and ground state.", "The magnetic order is undecided, since the lowest states are too close to rank with confidence.", "The electrons with a U may settle in several states, and this is the lowest that a search found in this cell."]}, "run_times": {"this_property": ["r²SCAN+U single point with electric field gradients (10 atoms, 6×6×6 k-mesh, spin-polarised): 59 s on 4 vCPUs (Intel Xeon)."]}}